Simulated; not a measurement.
{"formula": "SrEuW4O12", "space_group": "Pmm2", "property": "magnetic ground state among collinear orders", "method": {"name": "r²SCAN+U (U = 3 eV on W)", "program": "dft", "known_error": "On oxides and halides with a U in our tests, it told rightly whether a magnet has a net moment or is an antiferromagnet in 158 of 184, missed measured ordered moments by 0.3 μB on average, and gave an order to 10 of 11 that really have none. Its competing phases and elements may have used any of our builds. Put on one zero, their energies agreed within 0.13 meV per atom in nine of ten, but about one magnetic run in fifty ended in another state."}, "notes": ["The moments are spins alone, and a site's is that within a sphere whose radius is about 0.4 of its atom's shortest bond. That holds only a third to three quarters of a 4d or 5d ion's spin.", "A label such as W3 counts that element's sites, in the structure's order.", "The values with spin–orbit coupling rest on a further run, with no atom moved and the spins started along c. All the others leave it out.", "The polarisation is averaged over about 0.1 eV.", "Eu's filled 4f levels lie too high, and can add states of one spin at the Fermi level, so the polarisation may be far too large.", "r²SCAN puts Eu's filled 4f levels too high, which narrows the gap of a compound of divalent Eu or closes it, and its volume can be 5% too small.", "The magnetic orders were compared without spin–orbit coupling, which is strong on W, and can change which is lowest.", "With a U, an order of the d orbitals can distort a crystal far more than it really does."], "caution": "Some of these results are doubtful; see the notes after them.", "values": {"magnetic_order": "ferrimagnetic", "kind_of_order_is_decided_in_this_method": false, "net_moment_μB_per_formula_unit": 5.98, "magnetisation_T": 0.29, "site_moments_μB": {"Eu": 6.67, "W3": -0.16, "W2": 0.03, "W4": 0.43, "W1": -0.73}, "spin_polarisation_at_fermi_level_percent": 30, "with_spin_orbit": {"sizes_of_spin_moments_μB": {"Eu": 6.64, "W": {"from": 0.02, "to": 0.68}}, "net_spin_moment_μB_per_formula_unit": 5.96}, "without_it_on_the_same_k_points": {"sizes_of_spin_moments_μB": {"Eu": 6.67, "W": {"from": 0.05, "to": 0.7}}, "net_spin_moment_μB_per_formula_unit": 6.21}, "list_of_orders": [{"order": "spins opposed in 2/3 of the W–W pairs at 3.89 Å, 2/3 at 5.50 Å and half of the Eu–W pairs at 3.37 Å (0.2 μB on W)", "energy_meV_per_magnetic_atom": -87}, {"order": "parallel spins (0.2 μB on W)", "energy_meV_per_magnetic_atom": -86}, {"order": "spins opposed in half of the W–W pairs at 3.89 Å, 2/3 at 5.50 Å and half of the Eu–W pairs at 3.37 Å (0.2 μB on W)", "energy_meV_per_magnetic_atom": -86}, {"order": "Eu opposed to W (spins opposed in none of the W–W pairs at 3.89 Å, none at 5.50 Å and all of the Eu–W pairs at 3.37 Å) (0.5 μB on W)", "energy_meV_per_magnetic_atom": -21}, {"order": "parallel spins", "energy_meV_per_magnetic_atom": 0}]}, "structure": {"cell": {"a": 5.489, "b": 5.52, "c": 7.835}, "sites": [["Sr", "1a", 0, 0, 0], ["Eu", "1d", 0.5, 0.5, 0.4982], ["W", "1b", 0, 0.5, 0.2492], ["W", "1b", 0, 0.5, 0.7491], ["W", "1c", 0.5, 0, 0.2507], ["W", "1c", 0.5, 0, 0.7503], ["O", "1b", 0, 0.5, 0.5059], ["O", "1b", 0, 0.5, 0.9915], ["O", "1c", 0.5, 0, 0.0024], ["O", "1c", 0.5, 0, 0.4981], ["O", "4i", 0.2511, 0.2528, 0.748], ["O", "4i", 0.2541, 0.2475, 0.2508]], "relaxed_in": "r²SCAN+U (U = 3 eV on W)", "starting_structure": "a calculated one from the Alexandria database"}, "ground_state": {"method": "r²SCAN+U", "program": "dft", "energy_above_hull_meV_per_atom": 72}, "notes_on_the_results": {"notes": ["By their coarse meshes of k-points, the list's energies can be several meV off.", "The crystal's structure is within 0.1 Å of space group P4/mmm.", "The crystal's relaxation began in space group Amm2 with 18 atoms in the primitive cell, and didn't keep that symmetry.", "The magnetic order is undecided, since most of the net moment is that of Eu spins, alone or in chains or layers, on which the other spins' couplings largely cancel, and no order was obtained that differs only in that these alternate. The values are for the one that ends lowest. Spins are opposed in all of the Eu–W1 pairs at 3.37 Å.", "This is the lowest state found from 20 collinear starts. The list's distances and energies, per magnetic atom, are from rougher runs with fewer k-points, on the structure relaxed from parallel spins. The order that ends lowest has 1/3 of W–W at 3.89 Å, 4/7 at 5.50 Å and 2/3 of Eu–W at 3.37 Å opposed. With the two compared states relaxed and with the full k-points, this state lies 71 meV per magnetic atom below the state that is the list's zero. The list leaves out further states, from −83 up. The atoms that count as magnetic here are all of the Eu and 1/4 of the W.", "The electrons with a U may settle in several states, and this is the lowest that a search found in this cell. The orbitals with a U have less symmetry than the starting structure, and the atoms were free to follow.", "The crystal comes out as a metal with its U, which suits insulators: a U favours moments, and an order of charges or orbitals that would open a gap can be missed.", "Spin–orbit coupling takes the ground state's density of states at the Fermi level from 0.10 to 0.13 per eV per atom."]}}